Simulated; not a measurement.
{"formula": "CrFeIr2", "space_group": "Pmmm", "property": "optical response and colour of a metal", "method": {"name": "r²SCAN", "program": "dft", "known_error": "In our tests on 21 metals, its reflectance near 633 nm missed the measured one by 4 percentage points in the median, but by 19 to 28 in copper, TiN and AuAl₂, and in an earlier test by 38 in VN."}, "notes": ["The spectrum is that of independent particles, without local fields or spin–orbit coupling. The free electrons' damping isn't calculated, but taken as 0.1 eV. The transitions between bands are smeared by 0.1 eV, and their lifetimes, which would smooth peaks and dips, are left out.", "A reflectance is a flat surface's at normal incidence, and the colour is that of its mirror reflection in daylight. They and ε are means over polarisations. The film is free-standing and has that mean ε, and the sunlight is AM1.5G. The sphere is far smaller than the wavelength, and a value for a range is a mean over photon energy.", "These are the figures of the magnetic order that is given, and can change much with that order. The plasma energy and colour can be far off if the moments are false.", "The lowest plasmon is taken as the first energy at which ε₁ rises through zero with an ε₂ under 2, or under 5 if that zero is sharp.", "The remaining notes are on the crystal's structure and ground state.", "r²SCAN can give a metal moments that are too large, or that the real one lacks, and can choose the wrong order."], "structure": {"cell": {"a": 2.724, "b": 3.603, "c": 5.445}, "sites": [["Cr", "1a", 0, 0, 0], ["Fe", "1c", 0, 0, 0.5], ["Ir", "2t", 0.5, 0.5, 0.2536]], "relaxed_in": "r²SCAN", "starting_structure": "a calculated one from the Alexandria database"}, "values": {"unscreened_plasma_energy_of_free_electrons_eV": 4.21, "least_unscreened_plasma_energy_over_polarisations_eV": 4.09, "polarisation_of_plasmon_and_onset": "none, as they are those of the mean ε", "lowest_plasmon_eV": null, "interband_onset_eV": null, "reflectance_percent": {"450 nm": 63, "550 nm": 64, "633 nm": 66, "650 nm": 66}, "permittivity_at_633_nm": {"ε1": -2.8, "ε2": 41}, "interband_ε2": {"0.5 eV": 65, "0.75 eV": 60, "1 eV": 57, "1.25 eV": 56, "1.5 eV": 51, "2 eV": 40, "3 eV": 28, "5 eV": 8.3}, "plasmonic_quality_−ε1/ε2_at_633_nm": 0.07, "colour_CIELAB": {"L*": 84, "a*": 0, "b*": 1, "C*": 1}, "sunlight_absorbed_by_an_opaque_piece_percent": 34, "daylight_through_a_10_nm_film_percent": 10, "width_of_hyperbolic_range_eV": 0.0, "absorption_of_a_small_sphere_in_water_um2_per_um3": {"400 to 700 nm": 7.9, "700 to 1350 nm": 2.6}, "mean_interband_ε2_from_800_to_2500_nm": 57}, "ground_state": {"method": "r²SCAN", "program": "dft", "energy_above_hull_meV_per_atom": 0, "magnetic_order": "antiferromagnetic"}, "notes_on_the_results": {"notes": ["The free electrons' plasma energy is 4.21 eV (4.2 along a, 4.1 along b and 4.3 along c). The mean ε₁ first rises through zero at 0.59 eV, but with an ε₂ of 70 that is too damped to count as a plasmon. The mean ε has no plasmon up to 24 eV.", "The mean ε₂ of the transitions between bands is already over 1 at 0.3 eV, the lowest energy that is looked at, so no onset is given.", "At 633 nm, by axis, ε is −4.0 + 37i along a, 0.19 + 44i along b and −4.5 + 43i along c.", "The absorption of a small sphere of it in water has no strong, clear peak between 0.5 and 5 eV, but rises to 55 μm² per μm³ by 5 eV. The sphere's plasmon needs ε₁ near −3.5 and a small ε₂.", "From 1.60 eV to 1.96 eV, ε₁ is negative for one polarisation and positive for another, and that is the widest of several such stretches. But to count as hyperbolic it has to be larger in size than ε₂ in both, and no such range is 0.05 eV wide. Within that stretch it comes nearest at 1.81 eV, where ε is −4.0 + 44i along a, 4.3 + 45i along b and −2.4 + 47i along c."]}, "run_times": {"this_property": ["r²SCAN single point with independent-particle optics (8 atoms, 840 k-points, 420-point k-mesh for the optics, 140 bands, k·p interpolation between the k-points, spin-polarised): 60 s on 16 vCPUs (AMD EPYC)."]}}